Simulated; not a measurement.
{"formula": "HfIrGa2", "space_group": "Cmcm", "property": "optical response and colour of a metal", "method": {"name": "r²SCAN", "program": "dft", "known_error": "In our tests on 21 metals, its reflectance near 633 nm missed the measured one by 4 percentage points in the median, but by 19 to 28 in copper, TiN and AuAl₂, and in an earlier test by 38 in VN."}, "notes": ["The spectrum is that of independent particles, without local fields or spin–orbit coupling. The free electrons' damping isn't calculated, but taken as 0.1 eV. The transitions between bands are smeared by 0.1 eV, and their lifetimes, which would smooth peaks and dips, are left out.", "A reflectance is a flat surface's at normal incidence, and the colour is that of its mirror reflection in daylight. They and ε are means over polarisations. The film is free-standing and has that mean ε, and the sunlight is AM1.5G. The sphere is far smaller than the wavelength, and a value for a range is a mean over photon energy.", "The lowest plasmon is taken as the first energy at which ε₁ rises through zero with an ε₂ under 2, or under 5 if that zero is sharp. The strongest peak of energy loss can lie far higher. Over 8 eV ε₁ often grazes zero, so the plasmon can be many eV wide, and another zero could have counted. Its energy hasn't been tested against measurement."], "structure": {"cell": {"a": 4.208, "b": 9.636, "c": 6.463}, "sites": [["Hf", "4c", 0, 0.0851, 0.25], ["Ir", "4c", 0, 0.7976, 0.25], ["Ga", "8f", 0, 0.3708, 0.0485]], "relaxed_in": "r²SCAN", "starting_structure": "a calculated one from the Alexandria database"}, "values": {"unscreened_plasma_energy_of_free_electrons_eV": 4.41, "least_unscreened_plasma_energy_over_polarisations_eV": 3.36, "polarisation_of_plasmon_and_onset": "along a", "lowest_plasmon_eV": 18.71, "interband_onset_eV": null, "reflectance_percent": {"450 nm": 47, "550 nm": 50, "633 nm": 56, "650 nm": 57}, "permittivity_at_633_nm": {"ε1": -1.1, "ε2": 21}, "interband_ε2": {"0.5 eV": 37, "0.75 eV": 23, "1 eV": 25, "1.25 eV": 21, "1.5 eV": 22, "2 eV": 20, "3 eV": 16, "5 eV": 11}, "plasmonic_quality_−ε1/ε2_at_633_nm": 0.05, "colour_CIELAB": {"L*": 76, "a*": 4, "b*": 3, "C*": 5}, "sunlight_absorbed_by_an_opaque_piece_percent": 45, "daylight_through_a_10_nm_film_percent": 26, "width_of_hyperbolic_range_eV": 0.0, "absorption_of_a_small_sphere_in_water_um2_per_um3": {"400 to 700 nm": 14, "700 to 1350 nm": 4.8}, "mean_interband_ε2_from_800_to_2500_nm": 24}, "ground_state": {"method": "r²SCAN", "program": "dft", "energy_above_hull_meV_per_atom": 49, "magnetic_order": "none"}, "notes_on_the_results": {"notes": ["The free electrons' plasma energy is 4.41 eV (5.3 along a, 4.3 along b and 3.4 along c). The plasmon is given for light polarised along a, where the crystal conducts best. That polarisation's ε₁ first rises through zero at 2.46 eV, but with an ε₂ of 9.9 that is too damped to count as a plasmon. The lowest zero that is sharp, or has little loss, is the plasmon at 18.71 eV.", "Up to 8 eV, the mean ε₂ of the transitions between bands has a local peak of 29 at 1.7 eV. For light polarised along a, the ε₂ of the transitions between bands is already over 1 at 0.3 eV, the lowest energy that is looked at, so no onset is given. A clear window, in which it stays under 1 just above the plasmon, is looked for only where the plasmon lies under 5 eV.", "At 633 nm, by axis, ε is −2.8 + 17i along a, 2.8 + 22i along b and −3.2 + 26i along c. Depending on the polarisation, it reflects 54% along a, 53% along b and 60% along c, a contrast of 6 points by the unrounded values.", "The absorption of a small sphere of it in water has no strong, clear peak between 0.5 and 5 eV, but rises to 42 μm² per μm³ by 5 eV. The sphere's plasmon needs ε₁ near −3.5 and a small ε₂.", "From 0.61 eV to 2.45 eV, ε₁ is negative for one polarisation and positive for another, and that is the widest of several such stretches. But to count as hyperbolic it has to be larger in size than ε₂ in both, and no such range is 0.05 eV wide. Within that stretch it comes nearest at 1.18 eV, where ε is −17 + 25i along a, 9.6 + 18i along b and 16 + 24i along c.", "The remaining notes are on the crystal's structure and ground state.", "The crystal lies 49 meV per atom above another structure of this formula, one built by analogy with a form of HfRhGa₂, in space group I4mm."]}, "run_times": {"this_property": ["r²SCAN single point with independent-particle optics (8 atoms, 480 k-points, 240-point k-mesh for the optics, 130 bands, k·p interpolation between the k-points): 80 s on 4 vCPUs (AMD EPYC)."]}}